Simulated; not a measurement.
{"formula": "La3Y", "space_group": "R-3m", "property": "magnetic ground state among collinear orders", "method": {"name": "r²SCAN", "program": "dft", "known_error": "On metals with no moment on V to Ni or in an f shell in our tests, it told rightly whether a magnet has a net moment or is an antiferromagnet in 4 of 7, gave moments to 7 of 18 that have no magnetic order, and made weak magnets' moments several times too large. Its competing phases and elements may have used any of our builds. Put on one zero, their energies agreed within 0.13 meV per atom in nine of ten, but about one magnetic run in fifty ended in another state."}, "notes": ["The moments are spins alone, and a site's is that within a sphere whose radius is about 0.4 of its atom's shortest bond.", "A label such as La2 counts that element's sites, in the structure's order.", "r²SCAN can give a metal moments that are too large, or that the real one lacks, and can choose the wrong order."], "caution": "Some of these results are doubtful; see the notes after them.", "values": {"magnetic_order": "antiferromagnetic", "kind_of_order_is_decided_in_this_method": true, "net_moment_μB_per_formula_unit": 0.0, "site_moments_μB": {"La2": [0.05, -0.05], "Y": [0.54, -0.54]}, "list_of_orders": [{"order": "the ground state's order", "energy_meV_per_magnetic_atom": -85}, {"order": "spins opposed in 2/3 of the La1–La1 pairs at 3.73 Å and 1/3 of the La1–Y pairs at 6.41 Å (0.2 μB on La and 0.2 μB on Y)", "energy_meV_per_magnetic_atom": -2.1}, {"order": "spins opposed in none of the La1–La1 pairs at 3.73 Å and all of the La1–Y pairs at 6.41 Å (0.2 μB on La and 0.2 μB on Y)", "energy_meV_per_magnetic_atom": 0}]}, "structure": {"cell": {"a": 3.766, "c": 36.443}, "sites": [["La", "3a", 0, 0, 0], ["La", "6c", 0, 0, 0.2489], ["Y", "3b", 0, 0, 0.5]], "relaxed_in": "r²SCAN", "starting_structure": "a calculated one from the Alexandria database"}, "ground_state": {"method": "r²SCAN", "program": "dft", "energy_above_hull_meV_per_atom": 4}, "notes_on_the_results": {"notes": ["By their coarse meshes of k-points, the list's energies can be several meV off.", "Spins are parallel out to 11.30 Å, and opposed in all of the Y–Y pairs at 12.34 Å and in all at 12.90 Å. The spins form alternating (001) layers, 12.1 Å apart.", "This is the lowest state found from nine collinear starts. The list's distances and energies, per Y, are from rougher runs with fewer k-points, on the structure relaxed from parallel spins. With the two compared states relaxed and with the full k-points, this state lies 89 meV per Y below the state that parallel spins led to. Some spins of a parallel start turned over by themselves, so there is no relaxed parallel state to compare with. The list leaves out the state without moments, which lies at +9.2."]}}